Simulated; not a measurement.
{"title": "an adsorbed AuF taking F from the terrace, and leaving as AuF₂, on Au(111) with 9 F on the cell's terrace", "sort": "a metal adatom's uptake of a ligand, and its desorption", "process": "chemical etching, by neutral molecules or atoms in a vacuum, with no ions, light or solvent", "equation": "*AuF + *F → AuF₂(g)", "notation": "A star marks an atom or group that is bound to the metal, and (g) one molecule in the gas. The adatom is written with every ligand that touches it, whether or not that also touches the terrace.", "surface": "Au(111), with one Au adatom as *AuF, and 9 further F on the terrace in each cell (7.7 per nm²). A learned potential relaxed 276 arrangements, and DFT 3 of the lowest that have just those ligands on the adatom, a further F near it and a whole terrace. The lowest that kept those ligands and the terrace in DFT began the search for paths. But the energies count from a form that r²SCAN+rVV10 puts about 0.10 eV lower. It came from a later check, which compared the minima that DFT had already met with any new ones that a learned potential proposed and DFT relaxed, with the further F at any distance. Another may be lower still.", "series": [{"series": "A metal's adatom takes a ligand from the terrace and desorbs (the element that it takes: F; the atoms of that element that it already has: 1; its other ligands, which are O atoms: 0; the atoms of that element on the cell's terrace: 9)", "what_changes": "the metal and its face", "here": "Au on Au(111)"}, {"series": "A metal's adatom takes a ligand from the terrace and desorbs (the metal and its face: Au on Au(111); the element that it takes: F; its other ligands, which are O atoms: 0; the atoms of that element on the cell's terrace: 9)", "what_changes": "the atoms of that element that it already has", "here": 1}, {"series": "A metal's adatom takes a ligand from the terrace and desorbs (the metal and its face: Au on Au(111); the element that it takes: F; the atoms of that element that it already has: 1; its other ligands, which are O atoms: 0)", "what_changes": "the atoms of that element on the cell's terrace", "here": 9}], "method": {"slab": "The slab was cut from the bulk crystal, with 4 atomic layers. The lowest 2 are held at the bulk's places. For this record DFT relaxed all but the 32 held atoms of the slab's 75 (Au₆₅F₁₀), in a periodic cell of 11.60 by 11.60 Å at 120° (1.16 nm²) that is 25 Å high.", "dft": "Plane-wave PAW DFT, with a cutoff of 570 eV (around which the plane waves fade out), a 4×4 mesh of k-points shifted from Γ by 0.5 and 0.5 of a step, Gaussian smearing of 0.2 eV and a dipole correction. Each gas is one molecule in a box, at the same cutoff. Structures were converged on r²SCAN+rVV10's own forces, to 0.03 eV/Å unless a doubt says otherwise, by our optimiser, in which a learned potential only chooses the next point. Each energy is then a single point with a search for lower electronic states, magnetic ones included. The values in rev-vdW-DF2 and RPBE are such single points on r²SCAN+rVV10's structures, and not those methods' own minima or saddles. RPBE has no dispersion term, so can put a state that dispersion binds, as it does a large adsorbed molecule, far too high.", "search": "Paths were searched with the potential PET-MAD (PET-MAD-S 1.6, learned from r²SCAN without spin), with D3(BJ) added. From 8 choices of reacting atoms it relaxed 415 poses with the bonds half made, tried to climb from 56 of them to saddles, and drove the bonds from 40 other starts, and found 43 paths, repeats included. The choices were of these sorts: with F pulled along the terrace; with F pulled off the terrace. 2 of the lowest paths were then tried in DFT. Each saddle has a negative curvature in DFT, and was followed down on both sides. A lower path, or another reaction altogether, may exist. Beside those counts, a second search from 71 new starts, with another learned potential, offered DFT one further path. The path from those searches leaves out a move of over 1 Å on the terrace. So a learned potential tried 125 hops, turns and uptakes, in search of a whole route, with any minima that the terrace's symmetry or an exchange of like atoms relates taken as one. DFT sized 1 route, by a few steps of relaxation at new minima, and across the proposed modes of new saddles. The record gives the best that DFT then followed, with each saddle converged and followed down on both sides. ", "zero_point_terms": "They are harmonic, from the vibrations of 7 atoms at and around the reacting bonds, with all the others held.", "warnings": "The optimiser's points go through the program's interface for dynamics, which can warn of a trajectory's energy whenever the search jumps to an unrelated structure. A real change of electronic state at a given structure shows against its single point, and is then listed as a doubt."}, "known_errors": ["This sort of step hasn't been checked against measurements. In a related check of 14 measured bonds of H, O, Cl and I atoms to metals, r²SCAN+rVV10 overbound by a mean 12% (28% in the four with a halogen), where RPBE erred by 5%.", "In 25 such steps whose site and path were searched again, from other seeds and harder, the barrier moved by a mean 0.09 eV (16%). It fell by 0.1 to 0.2 eV in four, and rose by 0.1 to 0.5 eV in six. ", "Energies are electronic ones, extrapolated to no smearing, with no zero-point, thermal or entropy terms and no spin–orbit coupling. They hold for this slab and coverage, and the slab's size wasn't varied for this case.", "The adatom stands for one that a step edge, an ion or earlier etching has supplied, and the cost of making it isn't included. Real metals often etch through a thicker reacted layer, or as dimers and trimers, which weren't calculated."], "doubts": ["The leaving molecule has an open shell, for which semilocal DFT without spin–orbit coupling is less sure. That bears only on the energies to the gas.", "The slab lacks the real face's herringbone reconstruction.", "Some of these results are doubtful; see the notes after them."], "reacting_bonds": {"mechanism_searched": "The adatom binds one more F, which may also stay bound to the terrace. The path ends at the adsorbed AuF₂, if that has a minimum, and the desorption is then given only as an energy.", "bonds_to_form": ["Au65–F67"], "bonds_free_to_break_or_stay": ["Au57–F67", "Au62–F67"]}, "outcome": "One saddle was found on the path. The step's largest rise is from the path's end to the products apart. At the path's end the new ligand is on 1 terrace atom.", "values": [{"quantity": "barrier", "definition": "The energy of the saddle less that of the surface before the step.", "eV": {"r²SCAN+rVV10": 0.13, "rev-vdW-DF2": 0.14, "RPBE": 0.16}, "agreement": "The slab's 2 methods with dispersion span 0.01 eV, or 8% of r²SCAN+rVV10's value.", "zero_point_term_to_add_eV": {"r²SCAN+rVV10": -0.01}}, {"quantity": "reverse barrier", "definition": "The energy of the saddle less that of the path's end.", "eV": {"r²SCAN+rVV10": 1.16, "rev-vdW-DF2": 1.06, "RPBE": 1.02}, "agreement": "The slab's 2 methods with dispersion span 0.10 eV, or 9% of r²SCAN+rVV10's value.", "zero_point_term_to_add_eV": {"r²SCAN+rVV10": -0.03}}, {"quantity": "largest rise", "definition": "Each method's own largest rise from one state to a later one, between the reactants and the products, among the states that it calculated. In r²SCAN+rVV10 it's from the path's end to the products apart.", "eV": {"r²SCAN+rVV10": 2.22, "rev-vdW-DF2": 1.7, "RPBE": 0.53}, "agreement": "The slab's 2 methods with dispersion span 0.52 eV, or 23% of r²SCAN+rVV10's value.", "zero_point_term_to_add_eV": {"r²SCAN+rVV10": -0.02}}, {"quantity": "reaction energy", "definition": "The energy of the products apart less that of the surface before the step. It's negative where the step releases energy. The surface after is the lowest of 3 relaxed forms.", "eV": {"r²SCAN+rVV10": 1.18, "rev-vdW-DF2": 0.78, "RPBE": -0.33}, "agreement": "The slab's 2 methods with dispersion agree on the sign, and span 0.40 eV, or 34% of r²SCAN+rVV10's value. RPBE, without dispersion, has the opposite sign to r²SCAN+rVV10.", "zero_point_term_to_add_eV": {"r²SCAN+rVV10": 0.0}}, {"quantity": "reaction energy before anything leaves", "definition": "The energy of the path's end less that of the surface before the step. The path's end may not be the adsorbed product's lowest form.", "eV": {"r²SCAN+rVV10": -1.04, "rev-vdW-DF2": -0.92, "RPBE": -0.86}, "agreement": "The slab's 2 methods with dispersion agree on the sign, and span 0.12 eV, or 12% of r²SCAN+rVV10's value. RPBE, without dispersion, has the same sign as r²SCAN+rVV10.", "zero_point_term_to_add_eV": {"r²SCAN+rVV10": 0.02}}, {"quantity": "desorption energy of what leaves", "definition": "The energy of the products apart less that of the path's end. It includes the surface's relaxation afterwards, and no barrier to it was searched for. The path's end may not be the adsorbed product's lowest form.", "eV": {"r²SCAN+rVV10": 2.22, "rev-vdW-DF2": 1.7, "RPBE": 0.53}, "agreement": "The slab's 2 methods with dispersion agree on the sign, and span 0.52 eV, or 23% of r²SCAN+rVV10's value. RPBE, without dispersion, has the same sign as r²SCAN+rVV10.", "zero_point_term_to_add_eV": {"r²SCAN+rVV10": -0.02}}, {"quantity": "reaction energy to the lowest adsorbed product found", "definition": "The energy of the lowest adsorbed product of a separate search, to which no path is given, less that of the surface before the step. In it the adatom is on 2 terrace atoms, and has F at 1.97 Å (on 1 terrace atom) and F at 1.97 Å (on 1 terrace atom).", "eV": {"r²SCAN+rVV10": -1.1, "rev-vdW-DF2": -1.01, "RPBE": -0.98}, "agreement": "The slab's 2 methods with dispersion agree on the sign, and span 0.09 eV, or 8% of r²SCAN+rVV10's value. RPBE, without dispersion, has the same sign as r²SCAN+rVV10."}, {"quantity": "desorption energy from the lowest adsorbed product found", "definition": "The energy of the products apart less that of this adsorbed product. No barrier to it was searched for.", "eV": {"r²SCAN+rVV10": 2.28, "rev-vdW-DF2": 1.79, "RPBE": 0.66}, "agreement": "The slab's 2 methods with dispersion agree on the sign, and span 0.49 eV, or 21% of r²SCAN+rVV10's value. RPBE, without dispersion, has the same sign as r²SCAN+rVV10."}], "rate_constants": {"about": "log₁₀ of rates in s⁻¹ over one saddle at one site, by harmonic transition-state theory. Each takes its method's energies, and r²SCAN+rVV10's quantum vibrations of the atoms that the zero-point terms cover, with those under 50 cm⁻¹ raised to that. The spread is that of the methods with dispersion. It isn't the whole error, since tunnelling, other paths, anharmonic motion and the other atoms' entropy are left out. None is given where a barrier is too low for the theory, or from a molecule that the method binds by under 3kT. They haven't been checked against measurements, and aren't rates of growth or etching.", "tables": [{"of": "From the surface before the step over the saddle. The products lie above this saddle, so the whole step can be far slower.", "rates": [{"celsius": 25, "log10_per_second": {"r²SCAN+rVV10": 10.4, "rev-vdW-DF2": 10.2, "RPBE": 9.9}, "spread_in_decades": 0.2}, {"celsius": 250, "log10_per_second": {"r²SCAN+rVV10": 11.3, "rev-vdW-DF2": 11.2, "RPBE": 11.0}, "spread_in_decades": 0.1}, {"celsius": 600, "log10_per_second": {"r²SCAN+rVV10": 11.8, "rev-vdW-DF2": 11.7, "RPBE": 11.6}, "spread_in_decades": 0.1}]}, {"of": "Backwards from the path's end over the saddle.", "rates": [{"celsius": 25, "log10_per_second": {"r²SCAN+rVV10": -6.0, "rev-vdW-DF2": -4.3, "RPBE": -3.5}, "spread_in_decades": 1.7}, {"celsius": 250, "log10_per_second": {"r²SCAN+rVV10": 2.4, "rev-vdW-DF2": 3.3, "RPBE": 3.8}, "spread_in_decades": 0.9}, {"celsius": 600, "log10_per_second": {"r²SCAN+rVV10": 6.9, "rev-vdW-DF2": 7.4, "RPBE": 7.7}, "spread_in_decades": 0.5}]}]}, "notes": ["Where two minima follow each other on the path, the saddle between them wasn't located. They can differ in conformation or in bonding.", "In the surface after the step the other adsorbed F atoms are in the lowest arrangement that was relaxed for this record, so the energies to the gas include their rearranging.", "rev-vdW-DF2's values are less sure, since the program warned of the leaving gas (fractionally occupied shell)."], "states": {"about": "All of these are r²SCAN+rVV10's, unless a key names another method. An atom's number is its place in the cell, and a bonded neighbour is any atom within about 1.3 times the sum of the covalent radii, which at a saddle can be a mere contact. Energies count from the surface before the step, with any arriving gas far away. An imaginary wavenumber is from DFT's curvature along a direction that the optimiser's model gave, so its size is a lower limit. Atoms' moments are Hirshfeld's. Where a molecule has no bound empty level, its LUMO is a state of its box. A d band's centre is taken from 10 eV below the Fermi level to 5 eV above. The dipole is the whole cell's, and is positive where its positive end is on top.", "in_order": [{"state": "the surface before the step", "is": "a minimum", "energy_eV": 0.0, "lengths_Å": {"Au65–F67": 3.3, "Au57–F67": 2.27, "Au62–F67": 2.73}, "bonded_neighbours_Å": {"Au57": "F67 2.27, 10 Au at 2.70 to 3.02", "Au62": "F71 2.20, 9 Au at 2.77 to 3.08", "Au65": "F66 1.92, Au56 2.64, Au57 2.70, Au53 2.70", "F67": "Au61 2.25, Au57 2.27"}, "bader_charges_e": {"Au57": 0.21, "Au62": 0.31, "Au65": 0.49, "F67": -0.6}, "work_function_eV": 8.39, "d_band_centres_from_the_fermi_level_eV": {"Au57": -3.7, "Au62": -3.48, "Au65": -2.56}, "dipole_e_Å": -2.03}, {"state": "the path's start", "is": "a minimum", "energy_eV": 0.0, "lengths_Å": {"Au65–F67": 3.3, "Au57–F67": 2.27, "Au62–F67": 2.73}}, {"state": "intermediate 1", "is": "a minimum", "energy_eV": 0.08, "lengths_Å": {"Au65–F67": 3.15, "Au57–F67": 2.26, "Au62–F67": 2.26}, "other_bonds_since_the_reactants": "Au49–F75 and Au50–F72 formed, and Au49–F70, Au61–F67 and Au64–F73 parted"}, {"state": "the saddle", "is": "a saddle", "energy_eV": 0.13, "lengths_Å": {"Au65–F67": 2.64, "Au57–F67": 2.19, "Au62–F67": 2.53}, "angles_deg": {"Au57–F67–Au65": 67, "Au62–F67–Au65": 141}, "imaginary_wavenumber_per_cm": 94, "bonded_neighbours_Å": {"Au57": "F67 2.19, 10 Au at 2.68 to 2.92", "Au62": "F71 2.21, 9 Au at 2.76 to 3.09", "Au65": "F66 1.93, Au56 2.68, Au57 2.68, Au53 2.74", "F67": "Au57 2.19"}, "bader_charges_e": {"Au57": 0.21, "Au62": 0.33, "Au65": 0.57, "F67": -0.6}, "work_function_eV": 8.18, "dipole_e_Å": -1.9, "other_bonds_since_the_reactants": "Au49–F75 formed, and Au49–F70, Au61–F67 and Au64–F73 parted"}, {"state": "the path's end", "is": "a minimum", "energy_eV": -1.04, "lengths_Å": {"Au65–F67": 1.97, "Au57–F67": 2.36, "Au62–F67": 3.87}, "bonded_neighbours_Å": {"Au57": "F67 2.36, 9 Au at 2.75 to 2.91", "Au62": "F71 2.18, 8 Au at 2.73 to 2.97", "Au65": "F66 1.95, F67 1.97, Au56 2.73, Au53 2.84", "F67": "Au65 1.97, Au57 2.36"}, "bader_charges_e": {"Au57": 0.2, "Au62": 0.26, "Au65": 0.75, "F67": -0.59}, "work_function_eV": 7.54, "dipole_e_Å": -1.48, "other_bonds_since_the_reactants": "Au49–F75 formed, and Au49–F70, Au57–Au65, Au61–F67 and Au64–F73 parted"}, {"state": "the surface after the step", "is": "a minimum", "bonded_neighbours_Å": {"Au57": "F75 2.22, 9 Au at 2.75 to 3.06", "Au62": "F69 2.25, 9 Au at 2.75 to 3.01"}, "bader_charges_e": {"Au57": 0.27, "Au62": 0.22}, "work_function_eV": 7.49, "dipole_e_Å": -1.44}, {"state": "the leaving gas", "is": "a molecule of AuF₂", "lengths_Å": {"Au65–F67": 1.87}, "bonded_neighbours_Å": {"Au65": "F66 1.87, F67 1.87", "F67": "Au65 1.87"}, "bader_charges_e": {"Au65": 0.96, "F67": -0.48}, "moments_muB": {"molecule": 1.0, "Au65": 0.53, "F66": 0.24, "F67": 0.24}, "homo_lumo_gap_eV": {"r²SCAN+rVV10": 0.46}}]}, "structures": {"about": "Positions in Å of the reacting groups and the atoms that hold them, with the vacuum along +z. The minima and saddles are r²SCAN+rVV10's. The slab is periodic in its plane, so two bonded atoms may be printed a cell apart.", "the path's start": "Au53 2.91 6.77 13.06; Au56 4.37 4.24 13.00; Au57 5.71 6.79 13.11; Au61 8.73 6.81 13.02; Au62 7.24 9.18 13.01; Au65 4.29 5.76 15.16; F66 4.04 5.56 17.05; F67 7.28 7.07 14.73", "the saddle": "Au53 2.86 6.63 13.03; Au56 4.37 4.10 13.08; Au57 5.77 6.60 13.06; Au61 8.59 6.71 13.04; Au62 7.22 9.10 13.06; Au65 4.34 5.77 15.18; F66 3.46 5.09 16.76; F67 5.93 7.85 14.85", "the path's end": "Au53 2.86 6.58 13.03; Au56 4.35 4.12 13.05; Au57 5.72 6.63 13.05; Au61 8.55 6.71 13.08; Au62 7.16 9.06 13.07; Au65 3.85 5.39 15.41; F66 2.19 4.36 15.43; F67 5.52 6.44 15.39"}, "notes_on_the_results": {"doubts": ["Another form of this site rearranged as DFT relaxed it, and ended 0.12 eV below the one from which the first paths were sought.", "By intermediate 1, Au49–F75 formed, and Au49–F70 and Au64–F73 parted too. The equation doesn't show that, and the energies include it."]}, "run_times": ["search for an adatom's site with the learned potential PET-MAD and D3(BJ), 2 runs (75 atoms): 792 to 805 s each on 16 vCPUs (AMD EPYC, Intel Xeon).", "r²SCAN+rVV10 relaxation, with the learned potential PET-MAD choosing the steps, 10 runs (75 atoms): 121 to 1,012 s each on 32 vCPUs (AMD EPYC, AMD EPYC 9755, Intel Xeon, Intel Xeon 6975P-C).", "r²SCAN+rVV10 single point, with a search for lower electronic states, 15 runs (75 atoms): 485 to 1,494 s each on 32 vCPUs (AMD EPYC, AMD EPYC 9755, Intel Xeon).", "r²SCAN+rVV10 relaxations of a molecule in the DFT code, from several shapes and spins (3 atoms): 2,600 s on 8 vCPUs (Intel Xeon).", "starts for a second search with the learned potential PET-MAD and D3(BJ), 2 runs (75 atoms): 249 to 250 s each on 8 vCPUs (AMD EPYC).", "searches for saddles and their ends with a learned potential, and not DFT, 7 runs (75 atoms): 3 to 98 s each on one shared H100.", "single points on a second search's paths with the learned potential PET-MAD and D3(BJ), 2 runs (75 atoms): 67 to 75 s each on 4 vCPUs (AMD EPYC).", "search for the step's paths with the learned potential PET-MAD and D3(BJ), 2 runs (75 atoms): 1,462 to 3,005 s each on 16 vCPUs (Intel Xeon).", "r²SCAN+rVV10 search for saddles and their ends in the DFT code, with the learned potential PET-MAD choosing the steps, 2 runs (75 atoms): 2,396 to 6,880 s each on 32 vCPUs (AMD EPYC, AMD EPYC 9755).", "relaxations with the learned potential PET-MAD and D3(BJ) (72 atoms): 762 s on 8 vCPUs (AMD EPYC).", "r²SCAN+rVV10 relaxation, with the learned potential PET-MAD choosing the steps, 3 runs (72 atoms): 338 to 804 s each on 16 vCPUs (AMD EPYC, Intel Xeon).", "r²SCAN+rVV10 single point, with a search for lower electronic states, 3 runs (72 atoms): 927 to 1,373 s each on 16 vCPUs (Intel Xeon, Intel Xeon 6975P-C).", "r²SCAN+rVV10 relaxation of a molecule in the DFT code, with the learned potential PET-MAD choosing the steps, 2 runs (3 atoms): 369 to 438 s each on 8 vCPUs (Intel Xeon).", "r²SCAN+rVV10 single point of a molecule in the DFT code, with a search for lower electronic states, 2 runs (3 atoms): 40 to 55 s each on 8 vCPUs (Intel Xeon).", "rev-vdW-DF2 single point of a molecule in the DFT code, with a search for lower electronic states (3 atoms): 40 s on 8 vCPUs (AMD EPYC).", "RPBE single point of a molecule in the DFT code, with a search for lower electronic states (3 atoms): 14 s on 8 vCPUs (AMD EPYC).", "rev-vdW-DF2 single point, with a search for lower electronic states, 2 runs (75 atoms): 298 to 479 s each on 32 vCPUs (Intel Xeon, Intel Xeon 6975P-C).", "RPBE single point, with a search for lower electronic states, 2 runs (75 atoms): 334 to 383 s each on 32 vCPUs (Intel Xeon, Intel Xeon 6975P-C).", "rev-vdW-DF2 single points on 3 structures in the DFT code, with a search for lower electronic states, 2 runs (75 atoms): 1,588 to 1,924 s each on 32 vCPUs (AMD EPYC 9755).", "RPBE single points on 3 structures in the DFT code, with a search for lower electronic states, 2 runs (75 atoms): 1,454 to 1,494 s each on 32 vCPUs (AMD EPYC 9755).", "r²SCAN+rVV10 force constants by finite differences in the DFT code (72 atoms): 2,620 s on 16 vCPUs (Intel Xeon).", "r²SCAN+rVV10 force constants by finite differences in the DFT code, 6 runs (75 atoms): 2,167 to 2,811 s each on 32 vCPUs (AMD EPYC 9755, Intel Xeon, Intel Xeon 6975P-C).", "r²SCAN+rVV10 force constants by finite differences in the DFT code (3 atoms): 2,465 s on 8 vCPUs (Intel Xeon).", "relaxations with a learned potential, and not DFT (75 atoms): 1 s on one shared H100.", "r²SCAN+rVV10 rough relaxation of a proposed saddle across its mode in the DFT code, with the learned potential PET-MAD choosing the steps, 2 runs (75 atoms): 172 to 302 s each on 32 vCPUs (AMD EPYC 9755, Intel Xeon 6975P-C).", "r²SCAN+rVV10 rough relaxation of a proposed minimum in the DFT code, with the learned potential PET-MAD choosing the steps (75 atoms): 298 s on 32 vCPUs (AMD EPYC 9755)."]}